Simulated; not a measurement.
{"formula": "TiNb2O7", "space_group": "Cm", "property": "Raman spectrum", "method": {"name": "harmonic modes at Γ, from force constants, Born charges and Raman tensors by perturbation theory in r²SCAN, with Placzek's formula for a powder's areas at 532 nm and 300 K, off resonance", "program": "The DFT code, with our own scripts for the modes, their symmetries and their areas", "known_error": "In our tests on 40 insulators, half of 110 measured Raman lines were met within 1.4%, and nine in ten within 7%; none of those crystals had an imaginary mode at Γ."}, "notes": ["Strongest means of largest area. Widths aren't calculated, and a narrow line may stand taller.", "A mode whose frequency is imaginary or zero has no Raman strength.", "Only a few kinds of bond are examined in naming a mode's motion, so it may also stretch others.", "Polar modes are given at their transverse frequencies, with only the Raman area that is scattered within about 15 cm⁻¹ of those. Their longitudinal and oblique waves scatter at other frequencies, and are left out of the lines, the total and the shares.", "A negative frequency is an imaginary one.", "Stability away from Γ wasn't calculated.", "The remaining notes are on the crystal's structure and ground state.", "The gap in r²SCAN is typically 20 to 30% too narrow, by our tests."], "caution": "Some of these results are doubtful; see the notes after them.", "values": {"lines_allowed_by_symmetry": 87, "strongest_line_cm-1": null, "strongest_line_percent_of_area": null, "strongest_line_efficiency_1e-9_per_cm_per_sr": null, "total_efficiency_1e-9_per_cm_per_sr": null, "lines": [{"frequency_cm-1": -133, "symmetry": "A″", "area_percent_of_strongest": null, "kinetic_energy_and_motion": "Nb 77%, O 23%; stretches Nb–O"}, {"frequency_cm-1": 53, "symmetry": "A″", "area_percent_of_strongest": null, "kinetic_energy_and_motion": "Nb 66%, O 26%"}, {"frequency_cm-1": 66, "symmetry": "A′", "area_percent_of_strongest": null, "kinetic_energy_and_motion": "Nb 73%, O 18%"}, {"frequency_cm-1": 88, "symmetry": "A″", "area_percent_of_strongest": null, "kinetic_energy_and_motion": "Nb 71%, Ti 16%"}, {"frequency_cm-1": 89, "symmetry": "A′", "area_percent_of_strongest": null, "kinetic_energy_and_motion": "Nb 77%"}, {"frequency_cm-1": 97, "symmetry": "A′", "area_percent_of_strongest": null, "kinetic_energy_and_motion": "Nb 56%, O 29%, Ti 15%"}, {"frequency_cm-1": 101, "symmetry": "A″", "area_percent_of_strongest": null, "kinetic_energy_and_motion": "Nb 59%, O 37%"}, {"frequency_cm-1": 109, "symmetry": "A″", "area_percent_of_strongest": null, "kinetic_energy_and_motion": "Nb 59%, Ti 22%, O 19%"}, {"frequency_cm-1": 110, "symmetry": "A′", "area_percent_of_strongest": null, "kinetic_energy_and_motion": "Nb 49%, Ti 30%, O 21%"}, {"frequency_cm-1": 124, "symmetry": "A″", "area_percent_of_strongest": null, "kinetic_energy_and_motion": "Nb 93%"}, {"frequency_cm-1": 128, "symmetry": "A′", "area_percent_of_strongest": null, "kinetic_energy_and_motion": "O 77%, Nb 15%"}, {"frequency_cm-1": 131, "symmetry": "A′", "area_percent_of_strongest": null, "kinetic_energy_and_motion": "O 78%, Nb 16%"}, {"frequency_cm-1": 133, "symmetry": "A′", "area_percent_of_strongest": null, "kinetic_energy_and_motion": "O 84%"}, {"frequency_cm-1": 134, "symmetry": "A″", "area_percent_of_strongest": null, "kinetic_energy_and_motion": "Ti 37%, Nb 34%, O 29%"}, {"frequency_cm-1": 154, "symmetry": "A′", "area_percent_of_strongest": null, "kinetic_energy_and_motion": "O 78%, Nb 19%"}, {"frequency_cm-1": 164, "symmetry": "A″", "area_percent_of_strongest": null, "kinetic_energy_and_motion": "Ti 61%, O 24%"}, {"frequency_cm-1": 171, "symmetry": "A′", "area_percent_of_strongest": null, "kinetic_energy_and_motion": "O 71%, Nb 25%"}, {"frequency_cm-1": 173, "symmetry": "A″", "area_percent_of_strongest": null, "kinetic_energy_and_motion": "Ti 41%, O 36%, Nb 23%"}, {"frequency_cm-1": 176, "symmetry": "A′", "area_percent_of_strongest": null, "kinetic_energy_and_motion": "O 70%, Nb 25%"}, {"frequency_cm-1": 179, "symmetry": "A′", "area_percent_of_strongest": null, "kinetic_energy_and_motion": "O 85%"}, {"frequency_cm-1": 192, "symmetry": "A″", "area_percent_of_strongest": null, "kinetic_energy_and_motion": "O 83%"}, {"frequency_cm-1": 204, "symmetry": "A′", "area_percent_of_strongest": null, "kinetic_energy_and_motion": "O 60%, Nb 32%"}, {"frequency_cm-1": 205, "symmetry": "A″", "area_percent_of_strongest": null, "kinetic_energy_and_motion": "O 88%"}, {"frequency_cm-1": 217, "symmetry": "A′", "area_percent_of_strongest": null, "kinetic_energy_and_motion": "Nb 49%, O 40%"}, {"frequency_cm-1": 223, "symmetry": "A″", "area_percent_of_strongest": null, "kinetic_energy_and_motion": "O 74%, Ti 22%"}, {"frequency_cm-1": 226, "symmetry": "A″", "area_percent_of_strongest": null, "kinetic_energy_and_motion": "O 91%"}, {"frequency_cm-1": 230, "symmetry": "A′", "area_percent_of_strongest": null, "kinetic_energy_and_motion": "O 67%, Nb 27%"}, {"frequency_cm-1": 236, "symmetry": "A′", "area_percent_of_strongest": null, "kinetic_energy_and_motion": "O 60%, Nb 30%"}, {"frequency_cm-1": 238, "symmetry": "A″", "area_percent_of_strongest": null, "kinetic_energy_and_motion": "O 85%"}, {"frequency_cm-1": 241, "symmetry": "A′", "area_percent_of_strongest": null, "kinetic_energy_and_motion": "O 70%, Nb 22%"}, {"frequency_cm-1": 242, "symmetry": "A″", "area_percent_of_strongest": null, "kinetic_energy_and_motion": "O 95%"}, {"frequency_cm-1": 250, "symmetry": "A′", "area_percent_of_strongest": null, "kinetic_energy_and_motion": "O 61%, Nb 29%"}, {"frequency_cm-1": 259, "symmetry": "A″", "area_percent_of_strongest": null, "kinetic_energy_and_motion": "O 93%"}, {"frequency_cm-1": 261, "symmetry": "A′", "area_percent_of_strongest": null, "kinetic_energy_and_motion": "O 82%"}, {"frequency_cm-1": 265, "symmetry": "A′", "area_percent_of_strongest": null, "kinetic_energy_and_motion": "O 88%"}, {"frequency_cm-1": 267, "symmetry": "A″", "area_percent_of_strongest": null, "kinetic_energy_and_motion": "O 93%"}, {"frequency_cm-1": 269, "symmetry": "A″", "area_percent_of_strongest": null, "kinetic_energy_and_motion": "O 87%"}, {"frequency_cm-1": 270, "symmetry": "A′", "area_percent_of_strongest": null, "kinetic_energy_and_motion": "O 82%"}, {"frequency_cm-1": 279, "symmetry": "A′", "area_percent_of_strongest": null, "kinetic_energy_and_motion": "O 77%, Ti 19%"}, {"frequency_cm-1": 280, "symmetry": "A′", "area_percent_of_strongest": null, "kinetic_energy_and_motion": "O 80%"}, {"frequency_cm-1": 281, "symmetry": "A′", "area_percent_of_strongest": null, "kinetic_energy_and_motion": "O 57%, Nb 25%, Ti 19%"}, {"frequency_cm-1": 282, "symmetry": "A″", "area_percent_of_strongest": null, "kinetic_energy_and_motion": "O 98%"}, {"frequency_cm-1": 290, "symmetry": "A′", "area_percent_of_strongest": null, "kinetic_energy_and_motion": "Nb 56%, O 40%"}, {"frequency_cm-1": 297, "symmetry": "A′", "area_percent_of_strongest": null, "kinetic_energy_and_motion": "O 58%, Nb 33%"}, {"frequency_cm-1": 302, "symmetry": "A′", "area_percent_of_strongest": null, "kinetic_energy_and_motion": "O 72%, Nb 21%"}, {"frequency_cm-1": 302, "symmetry": "A″", "area_percent_of_strongest": null, "kinetic_energy_and_motion": "O 94%"}, {"frequency_cm-1": 311, "symmetry": "A′", "area_percent_of_strongest": null, "kinetic_energy_and_motion": "O 80%"}, {"frequency_cm-1": 316, "symmetry": "A′", "area_percent_of_strongest": null, "kinetic_energy_and_motion": "O 63%, Ti 31%"}, {"frequency_cm-1": 325, "symmetry": "A′", "area_percent_of_strongest": null, "kinetic_energy_and_motion": "O 73%, Nb 19%"}, {"frequency_cm-1": 332, "symmetry": "A′", "area_percent_of_strongest": null, "kinetic_energy_and_motion": "O 59%, Ti 25%, Nb 16%"}, {"frequency_cm-1": 338, "symmetry": "A′", "area_percent_of_strongest": null, "kinetic_energy_and_motion": "O 69%, Nb 20%"}, {"frequency_cm-1": 345, "symmetry": "A′", "area_percent_of_strongest": null, "kinetic_energy_and_motion": "O 61%, Ti 27%"}, {"frequency_cm-1": 358, "symmetry": "A′", "area_percent_of_strongest": null, "kinetic_energy_and_motion": "O 80%"}, {"frequency_cm-1": 365, "symmetry": "A′", "area_percent_of_strongest": null, "kinetic_energy_and_motion": "O 81%"}, {"frequency_cm-1": 382, "symmetry": "A″", "area_percent_of_strongest": null, "kinetic_energy_and_motion": "O 95%; stretches Ti–O"}, {"frequency_cm-1": 384, "symmetry": "A′", "area_percent_of_strongest": null, "kinetic_energy_and_motion": "O 63%, Ti 21%, Nb 17%"}, {"frequency_cm-1": 391, "symmetry": "A′", "area_percent_of_strongest": null, "kinetic_energy_and_motion": "O 80%"}, {"frequency_cm-1": 409, "symmetry": "A′", "area_percent_of_strongest": null, "kinetic_energy_and_motion": "O 65%, Nb 27%"}, {"frequency_cm-1": 423, "symmetry": "A′", "area_percent_of_strongest": null, "kinetic_energy_and_motion": "O 79%"}, {"frequency_cm-1": 435, "symmetry": "A′", "area_percent_of_strongest": null, "kinetic_energy_and_motion": "O 70%, Ti 15%"}, {"frequency_cm-1": 443, "symmetry": "A″", "area_percent_of_strongest": null, "kinetic_energy_and_motion": "O 91%; stretches Ti–O and Nb–O"}, {"frequency_cm-1": 448, "symmetry": "A′", "area_percent_of_strongest": null, "kinetic_energy_and_motion": "O 81%"}, {"frequency_cm-1": 461, "symmetry": "A′", "area_percent_of_strongest": null, "kinetic_energy_and_motion": "O 82%"}, {"frequency_cm-1": 470, "symmetry": "A″", "area_percent_of_strongest": null, "kinetic_energy_and_motion": "O 100%; stretches Nb–O"}, {"frequency_cm-1": 480, "symmetry": "A′", "area_percent_of_strongest": null, "kinetic_energy_and_motion": "O 87%"}, {"frequency_cm-1": 481, "symmetry": "A′", "area_percent_of_strongest": null, "kinetic_energy_and_motion": "O 74%"}, {"frequency_cm-1": 488, "symmetry": "A″", "area_percent_of_strongest": null, "kinetic_energy_and_motion": "O 95%; stretches Nb–O"}, {"frequency_cm-1": 495, "symmetry": "A′", "area_percent_of_strongest": null, "kinetic_energy_and_motion": "O 79%"}, {"frequency_cm-1": 504, "symmetry": "A″", "area_percent_of_strongest": null, "kinetic_energy_and_motion": "O 98%; stretches Nb–O and Ti–O"}, {"frequency_cm-1": 509, "symmetry": "A′", "area_percent_of_strongest": null, "kinetic_energy_and_motion": "O 72%"}, {"frequency_cm-1": 524, "symmetry": "A′", "area_percent_of_strongest": null, "kinetic_energy_and_motion": "O 45%, Ti 29%, Nb 25%"}, {"frequency_cm-1": 536, "symmetry": "A″", "area_percent_of_strongest": null, "kinetic_energy_and_motion": "O 98%; stretches Nb–O"}, {"frequency_cm-1": 597, "symmetry": "A′", "area_percent_of_strongest": null, "kinetic_energy_and_motion": "O 80%; stretches Ti–O"}, {"frequency_cm-1": 606, "symmetry": "A″", "area_percent_of_strongest": null, "kinetic_energy_and_motion": "O 99%; stretches Ti–O and Nb–O"}, {"frequency_cm-1": 619, "symmetry": "A′", "area_percent_of_strongest": null, "kinetic_energy_and_motion": "O 85%; stretches Nb–O"}, {"frequency_cm-1": 625, "symmetry": "A″", "area_percent_of_strongest": null, "kinetic_energy_and_motion": "O 99%; stretches Nb–O and Ti–O"}, {"frequency_cm-1": 634, "symmetry": "A″", "area_percent_of_strongest": null, "kinetic_energy_and_motion": "O 99%; stretches Nb–O"}, {"frequency_cm-1": 649, "symmetry": "A′", "area_percent_of_strongest": null, "kinetic_energy_and_motion": "O 82%; stretches Nb–O"}, {"frequency_cm-1": 692, "symmetry": "A′", "area_percent_of_strongest": null, "kinetic_energy_and_motion": "O 86%; stretches Nb–O"}, {"frequency_cm-1": 721, "symmetry": "A′", "area_percent_of_strongest": null, "kinetic_energy_and_motion": "O 94%; stretches Nb–O"}, {"frequency_cm-1": 767, "symmetry": "A′", "area_percent_of_strongest": null, "kinetic_energy_and_motion": "O 94%; stretches Nb–O"}, {"frequency_cm-1": 795, "symmetry": "A′", "area_percent_of_strongest": null, "kinetic_energy_and_motion": "O 93%; stretches Nb–O"}, {"frequency_cm-1": 855, "symmetry": "A′", "area_percent_of_strongest": null, "kinetic_energy_and_motion": "O 95%; stretches Nb–O"}, {"frequency_cm-1": 910, "symmetry": "A′", "area_percent_of_strongest": null, "kinetic_energy_and_motion": "O 94%; stretches Nb–O"}, {"frequency_cm-1": 960, "symmetry": "A′", "area_percent_of_strongest": null, "kinetic_energy_and_motion": "O 90%; stretches Nb–O and Ti–O"}, {"frequency_cm-1": 989, "symmetry": "A′", "area_percent_of_strongest": null, "kinetic_energy_and_motion": "O 90%; stretches Nb–O"}, {"frequency_cm-1": 1037, "symmetry": "A′", "area_percent_of_strongest": null, "kinetic_energy_and_motion": "O 92%; stretches Nb–O"}], "optical_modes_by_where_symmetry_allows_them": {"Raman and infrared": "58A′ + 29A″"}, "mean_electronic_permittivity": 5.3}, "structure": {"cell": {"a": 20.558, "b": 3.809, "c": 11.908, "beta": 120.61}, "sites": [["Ti", "2a", 0, 0, 0], ["Ti", "2a", 0.2161, 0, 0.728], ["Ti", "2a", 0.5937, 0, 0.725], ["Nb", "2a", 0.1106, 0, 0.3647], ["Nb", "2a", 0.1772, 0, 0.9891], ["Nb", "2a", 0.2931, 0, 0.3643], ["Nb", "2a", 0.3684, 0, 0.9897], ["Nb", "2a", 0.4126, 0, 0.7351], ["Nb", "2a", 0.4772, 0, 0.3646], ["O", "2a", 0.0013, 0, 0.3614], ["O", "2a", 0.0431, 0, 0.1683], ["O", "2a", 0.0839, 0, 0.9817], ["O", "2a", 0.1198, 0, 0.7646], ["O", "2a", 0.1669, 0, 0.5494], ["O", "2a", 0.193, 0, 0.3443], ["O", "2a", 0.2432, 0, 0.163], ["O", "2a", 0.2675, 0, 0.9433], ["O", "2a", 0.3165, 0, 0.7797], ["O", "2a", 0.3437, 0, 0.5578], ["O", "2a", 0.3922, 0, 0.3744], ["O", "2a", 0.4184, 0, 0.17], ["O", "2a", 0.4667, 0, 0.9569], ["O", "2a", 0.5035, 0, 0.7405], ["O", "2a", 0.5424, 0, 0.5525], ["O", "2a", 0.5832, 0, 0.3574], ["O", "2a", 0.6654, 0, 0.9398], ["O", "2a", 0.6946, 0, 0.7358], ["O", "2a", 0.7924, 0, 0.356], ["O", "2a", 0.8907, 0, 0.9834], ["O", "2a", 0.9214, 0, 0.7829]], "relaxed_in": "r²SCAN", "starting_structure": "a calculated one from the Materials Project"}, "ground_state": {"method": "r²SCAN", "program": "dft", "energy_above_hull_meV_per_atom": 9, "magnetic_order": "none"}, "notes_on_the_results": {"notes": ["By the unsettled areas, the line of largest area above 50 cm⁻¹, at 109 cm⁻¹ and of symmetry A″, has an efficiency of 355 × 10⁻⁹ per cm and steradian, and 6% of the area of all the transverse lines above 50 cm⁻¹. Together, they have 5484 × 10⁻⁹ per cm and steradian.", "The line at 597 cm⁻¹ is 91% as strong as the strongest, so a small error could make them change places.", "A spectrum might not resolve the strongest and the line at 109.7 cm⁻¹. As one line, they would have an efficiency of 668 × 10⁻⁹ per cm and steradian, but only vibrations that symmetry makes equal count as one line here.", "No strongest line or area counts as a value, since the structure is unstable as calculated.", "In the vibration at 109 cm⁻¹, with the largest move of an atom taken as 0.1 Å, the first-order changes of length include −0.07 to +0.07 Å for Ti–O (1.73 to 2.01 Å long, and changing most at 1.97) and −0.06 to +0.06 Å for Nb–O (1.81 to 2.16 Å long, and changing most at 1.97).", "For the three strongest lines by the unsettled areas, the sites with at least 15% of the kinetic energy are: Nb4 (32%) and Ti2 (20%) in the A″ line at 109 cm⁻¹; O9 (33%) in the A′ line at 597 cm⁻¹; Nb5 (15%) in the A′ line at 110 cm⁻¹. An element's sites are numbered in the structure's order.", "With a least direct gap of only 2.79 eV in r²SCAN, the Raman strengths are rough, and in our test a gap of 1.2 eV gave ZnO the wrong strongest line. They grow fast as a gap narrows, so any error in the gap shows in them, and a laser of 2.33 eV that is near the real gap, or above it, gives other strengths, by resonance.", "An imaginary frequency means that in r²SCAN the crystal would distort along that vibration. Moving the atoms along the vibration at 133i cm⁻¹ would lower the space group to P1."]}, "run_times": {"this_property": ["r²SCAN DFPT Γ-point phonons, permittivity and Born charges with their ground state (30 atoms, 40 k-points, further k-points of its own for the field's response): 2.7 min on 16 vCPUs (AMD EPYC).", "r²SCAN DFPT Raman tensors and χ⁽²⁾ with their ground state (30 atoms, 24 k-points, further k-points of its own for the field's response): 26 min on 16 vCPUs (Intel Xeon).", "Together these used 7.6 vCPU-hours."]}}